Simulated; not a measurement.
{"formula": "Ag2HgGeSe2S2", "space_group": "C2", "property": "lattice thermal conductivity", "of": {"temperature_K": 300}, "method": {"name": "harmonic phonons by finite displacements in r²SCAN+rVV10", "program": "Our DFT code for the forces and phonopy 4.13 for the interpolation, with our own scripts for the force constants and sums", "known_error": "In our tests of r²SCAN, 11 of 136 crystals with a measured structure had an imaginary mode, and in 7 crystals whose lowest mode was at 20i to 73i cm⁻¹, VASP's lay within 9 cm⁻¹ of it."}, "notes": ["Wavevectors q are in the reciprocal axes of the conventional cell.", "The values leave out spin–orbit coupling.", "The remaining notes are on the crystal's structure and ground state.", "r²SCAN+rVV10 puts Cu's and Ag's filled d levels too high, so such a compound's gap is typically 0.6 to 1.1 eV too narrow, and can close."], "caution": "Some of these results are doubtful; see the notes after them.", "structure": {"cell": {"a": 12.978, "b": 5.687, "c": 5.764, "beta": 115.45}, "sites": [["Ag", "4c", 0.2427, 0, 0.2915], ["Hg", "2a", 0, 0.3998, 0], ["Ge", "2b", 0, 0.9313, 0.5], ["Se", "4c", 0.1313, 0.1796, 0.829], ["S", "4c", 0.1072, 0.7241, 0.3598]], "relaxed_in": "r²SCAN+rVV10", "starting_structure": "a calculated one from the Open Quantum Materials Database"}, "values": {"conductivity_W_per_m_K": null}, "ground_state": {"method": "r²SCAN+rVV10", "program": "our DFT code", "energy_above_hull_meV_per_atom": 21, "magnetic_order": "none"}, "notes_on_the_results": {"notes": ["No conductivity was calculated, since the Boltzmann equation needs every phonon to be real.", "There are imaginary modes at 2 of the 7 wavevectors that were calculated. The lowest calculated mode is 8i cm⁻¹ at q = (1/2, 0, 1/4). It has 71% of its kinetic energy on Ag and 18% on Se. Ag moves furthest. So the crystal would probably distort at 0 K, unless zero-point motion prevents it. Heat can make such a structure stable, which harmonic phonons can't show.", "The remaining notes are on the crystal's structure and ground state.", "The crystal's relaxation moved far from the starting structure."]}, "run_times": {"this_property": ["Our DFT code, r²SCAN+rVV10 single point, 127 runs: from 12 s (8 atoms, 288 k-points) to 1.7 min (32 atoms, 80 k-points) on 16 vCPUs (AMD EPYC), summing to 79 min.", "Our DFT code, r²SCAN DFPT permittivity and Born charges with their ground state (8 atoms, 200 k-points, further k-points of its own for the field's response): 72 s on 16 vCPUs (AMD EPYC).", "phonopy, phonon spectrum and thermal properties from given force constants (8 atoms): 3 s on 4 vCPUs (AMD EPYC).", "phonopy, phonon density of states from given force constants (8 atoms): 2 s on 4 vCPUs (AMD EPYC).", "Together these used 21 vCPU-hours."]}}